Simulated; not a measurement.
{"formula": "CaAgZn2Ga2", "space_group": "P-3m1", "property": "electric field gradients and quadrupole couplings", "method": {"name": "r²SCAN", "program": "dft", "known_error": "In our tests on 74 crystals, 83 quadrupole couplings of various elements lay typically 10% from the measured ones, and within 25% four times in five, though small ones can be far off."}, "notes": ["The gradients are for atoms at rest. Vzz is the tensor's principal value of largest size. A coupling is the size of eQVzz/h, for the isotope's tabulated quadrupole moment Q (Stone, IAEA, INDC(NDS)-0833, 2021)."], "caution": "Some of these results are doubtful; see the notes after them.", "values": {"sites": {"Ca": {"Vzz_1e21_V_per_m2": -0.22, "asymmetry": 0.0, "isotope": "43Ca", "quadrupole_coupling_size_MHz": 0.214, "highest_NQR_line_MHz": 0.046}, "Ag": {"Vzz_1e21_V_per_m2": 0.94, "asymmetry": 0.0}, "Zn": {"Vzz_1e21_V_per_m2": 2.68, "asymmetry": 0.0, "isotope": "67Zn", "quadrupole_coupling_size_MHz": 7.89, "highest_NQR_line_MHz": 2.37}, "Ga": {"Vzz_1e21_V_per_m2": 4.98, "asymmetry": 0.0, "Vzz_axis": "along c", "isotope": "69Ga", "quadrupole_coupling_size_MHz": 20.6, "highest_NQR_line_MHz": 10.3}}}, "structure": {"cell": {"a": 4.322, "c": 6.987}, "sites": [["Ca", "1a", 0, 0, 0], ["Ag", "1b", 0, 0, 0.5], ["Zn", "2d", "1/3", "2/3", 0.3103], ["Ga", "2d", "1/3", "2/3", 0.7201]], "relaxed_in": "r²SCAN", "starting_structure": "a calculated one from the Alexandria database"}, "ground_state": {"method": "r²SCAN", "program": "dft", "energy_above_hull_meV_per_atom": 89, "magnetic_order": "none"}, "notes_on_the_results": {"notes": ["By Löwdin's projections, Ga's p orbital along the axis of Vzz holds 0.94 electrons, and the two across it 1.03 each on average. These counts move charge from anions to cations, so they compare only between sites with like neighbours, and to about 0.03 electron. In our tests an imbalance of under 0.2 electron followed the gradient poorly.", "At Ca, Ag and Zn, a coarser mesh of k-points may change the gradient by up to a quarter, or by 0.04 × 10²¹ V/m² where it is small."]}, "run_times": {"this_property": ["r²SCAN single point with electric field gradients (6 atoms, 4,356 k-points): 13 s on 16 vCPUs (AMD EPYC).", "r²SCAN single point with electric field gradients (6 atoms, 2,025 k-points): 27 s on 4 vCPUs (AMD EPYC).", "r²SCAN single point (6 atoms, 972 k-points): 11 s on 4 vCPUs (AMD EPYC).", "Together these used 6.0 vCPU-minutes."]}}